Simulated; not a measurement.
{"guest": "F", "face": "C54-TiSi₂(111)", "about": "F on the face and between the atoms under it. That bears on whether it gathers at the face of a growing film of TiSi2, or is buried in it. The face was cut from the crystal with a = 4.81, b = 8.27, c = 8.54 Å, with Si outermost.", "coverage": "1 F atom in the cell, or 1.5 on each nm²", "method": "Plane-wave PAW DFT in VASP 6.6.1, with its usual datasets at 450 eV. rev-vdW-DF2 made the structures, from the proposals of the learned potential PET-MAD. RPBE, BEEF-vdW and r²SCAN+rVV10 are single points on those, with all lengths scaled to each one's own lattice. The face is an ideal one, in a small cell with no other defect, and energies are electronic unless they say otherwise. The slab is Ti18Si36, 10.6 Å thick with its lowest 15 atoms held, in a cell of 0.68 nm² by 24.4 Å. Its k-mesh is 3×2 shifted for structures and 5×4 shifted for energies, which are extrapolated from a Gaussian smearing of 0.2 eV, and have a dipole correction. The slab's runs have no spin, and each state was tested for a magnet from one start in rev-vdW-DF2. As the clean slab relaxed, an atom moved by 1.07 Å from the ideal cut. Against rev-vdW-DF2's, lengths are +0.7% in RPBE, -0.1% in BEEF-vdW, -0.4% in r²SCAN+rVV10. A depth is measured from the surface that a ball of radius 4 Å traces as it rolls over the film's nuclei. An atom is on the face where that is negative, shallow down to 2.15 Å, and deep from there to 4.3 Å.", "search": "PET-MAD relaxed 224 starts of the atom, on the face and under it, and found 26 minima that leave the other atoms on their sites. DFT relaxed the lowest few of each zone, and also started in up to three shallow holes where PET-MAD has no minimum. A zone's state is the lowest that ended there. Any structure in which whole planes of the film had slid was set aside, even if lower, since these values are for the unfaulted film. PET-MAD then tried 79 bands between near minima, and 48 pushes of the atom. A top is the highest saddle that DFT converged on the lowest route that was found between two states, and was followed down on both sides. A route may begin at any site on the face whose depth is less than −0.8 Å, since moves along the face are taken to be easier. A lower state or route may exist, and a hop this near the face needn't have the bulk's barrier. Last, as a test, each buried state with a film atom over 0.6 Å off its clean site was shaken at random, by about 0.08 Å an atom, and relaxed again. One such shake can miss an unstable state.", "known_errors": ["Our check against measurements, mostly quoted ones, had only lone atoms in pure metals, with no halogen and only two on a lattice site. It added the interstitials' zero-point energies. For the deepest H's energy against the enthalpy of solution in the bulk, in 14 cases (H), rev-vdW-DF2 was off by a mean 0.11 eV (24% of their mean size), and by 21% in the changes between them, which met our mark. The first figure is 42% in RPBE, 52% in BEEF-vdW and 23% in r²SCAN+rVV10. For the face's state against the deepest, beside the enthalpy of segregation, in 15 cases (C, S, Si and H), rev-vdW-DF2 was off by a mean 0.29 eV (23% of their mean size), and by 56% in the changes between them, which missed our mark. The first figure is 25% in RPBE, 25% in BEEF-vdW and 30% in r²SCAN+rVV10. Those on a lattice site were off by 0.70 eV (50%) and 0.75 eV (79%), against measurements that we had marked beforehand as weak.", "For the barriers against measured ones, most of which are of diffusion in the bulk and were set beside the inner hop's, in 15 cases (C, H, N and O), rev-vdW-DF2 was off by a mean 0.24 eV (18% of their mean size), and by 34% in the changes between them, which missed our mark. The first figure is 17% in RPBE, 19% in BEEF-vdW and 19% in r²SCAN+rVV10.", "In random samples, the differences between a case's states and tops moved by a mean 0.01 eV (1% of their mean size) and at most 0.10 eV, in 174 cases, with two more k-points each way in rev-vdW-DF2. Lone atoms' formation energies then moved by a mean 0.01 eV (1% of their mean size) and at most 0.14 eV, in 171 cases. The Bader charges' grid wasn't tested.", "Our DFT code, a second code with its own datasets, differed on the energies between states and tops by a mean 0.02 eV (1% of their mean size) and at most 0.14 eV, in 122 cases, and in r²SCAN+rVV10 by a mean 0.02 eV (1% of their mean size) and at most 0.15 eV, in 122 cases. It didn't repeat the formation energies.", "On lattice sites, a larger slab moved those differences in rev-vdW-DF2 by a mean 0.11 eV (13% of their mean size) and at most 0.53 eV, in 18 cases, and the formation energies by a mean 0.09 eV (5% of their mean size) and at most 0.59 eV, in 20 cases.", "Between the atoms, a larger slab moved those differences in rev-vdW-DF2 by a mean 0.08 eV (4% of their mean size) and at most 0.37 eV, in 9 cases, and the formation energies by a mean 0.05 eV (4% of their mean size) and at most 0.20 eV, in 9 cases.", "With three times the starts, on the same potential, 1 of 119 states and 1 of 15 tops were new or over 0.05 eV lower."], "states": {"on the face": {"formation_energy_eV": {"from": "HF less ½ H2, in the gas", "rev-vdW-DF2": -1.17, "RPBE": -1.03, "BEEF-vdW": -1.18, "r²SCAN+rVV10": -1.25, "range": "0.22 eV, 19% of their mean size", "signs": "agree"}, "in_rev-vdW-DF2": {"depth_Å": -1.65, "height_over_the_clean_face's_outermost_atoms_Å": 1.84, "nearest_neighbours_Å": {"Si": [1.65]}, "bader_charge_e": -0.85, "largest_move_of_a_film_atom_Å": 0.3, "strain_energy_of_the_film_without_its_guests_on_the_structures_mesh_eV": 0.16, "wavenumbers_cm-1": "96 107 585", "it_and_its_neighbours_Å": "F 0.00 0.00 1.84; Si 0.25 0.18 0.22"}}, "shallow": {"formation_energy_eV": {"from": "HF less ½ H2, in the gas", "rev-vdW-DF2": 1.77, "RPBE": 2.36, "BEEF-vdW": 2.13, "r²SCAN+rVV10": 1.86, "range": "0.59 eV, 29% of their mean size", "signs": "agree"}, "energy_over_that_on_the_face_eV": {"rev-vdW-DF2": 2.94, "RPBE": 3.39, "BEEF-vdW": 3.31, "r²SCAN+rVV10": 3.1, "range": "0.45 eV, 14% of their mean size", "signs": "agree"}, "in_rev-vdW-DF2": {"depth_Å": 1.31, "height_over_the_clean_face's_outermost_atoms_Å": -1.9, "nearest_neighbours_Å": {"Si": [1.85], "Ti": [1.99, 2.06]}, "bader_charge_e": -0.93, "largest_move_of_a_film_atom_Å": 0.87, "strain_energy_of_the_film_without_its_guests_on_the_structures_mesh_eV": 1.58, "wavenumbers_cm-1": "210 352 462", "it_and_its_neighbours_Å": "F 0.00 0.00 -1.90; Si -0.71 0.91 -3.34; Ti 1.26 -1.52 -1.67; Ti 0.43 1.71 -0.84"}}, "deep": {"formation_energy_eV": {"from": "HF less ½ H2, in the gas", "rev-vdW-DF2": 1.74, "RPBE": 2.27, "BEEF-vdW": 2.06, "r²SCAN+rVV10": 1.77, "range": "0.53 eV, 27% of their mean size", "signs": "agree"}, "energy_over_that_on_the_face_eV": {"rev-vdW-DF2": 2.91, "RPBE": 3.29, "BEEF-vdW": 3.25, "r²SCAN+rVV10": 3.02, "range": "0.38 eV, 12% of their mean size", "signs": "agree"}, "in_rev-vdW-DF2": {"depth_Å": 3.35, "height_over_the_clean_face's_outermost_atoms_Å": -3.94, "nearest_neighbours_Å": {"Ti": [2.03, 2.11], "Si": [2.04]}, "bader_charge_e": -0.88, "largest_move_of_a_film_atom_Å": 1.32, "strain_energy_of_the_film_without_its_guests_on_the_structures_mesh_eV": 1.89, "wavenumbers_cm-1": "229 308 348", "it_and_its_neighbours_Å": "F 0.00 0.00 -3.94; Ti 0.63 0.98 -5.59; Si -0.65 -0.62 -2.11; Ti -0.19 -1.96 -4.69"}}}, "barriers": {"rates": "By transition-state theory for one atom, at kT/h over the highest in free energy of the top and the two states, with no tunnelling or count of equivalent paths. Only that atom vibrates, harmonically and as in rev-vdW-DF2, with modes under 50 cm⁻¹ raised to that. At a top it has the two modes across its own motion.", "°C": [200, 300, 400], "from the face to the shallow state": {"route": "PET-MAD's route has 1 saddle.", "inward": {"barrier_eV": {"rev-vdW-DF2": 2.95, "RPBE": 3.41, "BEEF-vdW": 3.32, "r²SCAN+rVV10": 3.18, "range": "0.46 eV, 14% of their mean size"}, "rev-vdW-DF2_zero_point_change_to_the_top_eV": 0.0, "rev-vdW-DF2_prefactor_at_300_°C_per_s": "1.2e+12", "log10_rate_constant_per_s": {"rev-vdW-DF2": [-19.4, -13.9, -10.0], "RPBE": [-24.2, -17.9, -13.4], "BEEF-vdW": [-23.3, -17.2, -12.8], "r²SCAN+rVV10": [-21.7, -15.8, -11.7], "range": [4.8, 4.0, 3.4]}}, "outward": {"barrier_eV": {"rev-vdW-DF2": 0.02, "RPBE": 0.02, "BEEF-vdW": 0.01, "r²SCAN+rVV10": 0.07, "range": "0.06 eV, of values near zero"}, "rev-vdW-DF2_zero_point_change_to_the_top_eV": -0.01, "rev-vdW-DF2_prefactor_at_300_°C_per_s": "5.1e+12", "log10_rate_constant_per_s": {"rev-vdW-DF2": [12.6, 12.7, 12.7], "RPBE": [12.6, 12.7, 12.7], "BEEF-vdW": [12.7, 12.7, 12.7], "r²SCAN+rVV10": [12.1, 12.2, 12.3], "range": [0.6, 0.5, 0.4]}}, "top_in_rev-vdW-DF2": {"depth_Å": 1.04, "height_over_the_clean_face's_outermost_atoms_Å": -1.66, "nearest_neighbours_Å": {"Ti": [1.97, 2.04], "Si": [2.01, 2.38]}, "bader_charge_e": -0.9, "largest_move_of_a_film_atom_Å": 0.94, "strain_energy_of_the_film_without_its_guests_on_the_structures_mesh_eV": 1.65, "wavenumbers_cm-1": "323 468", "it_and_its_neighbours_Å": "F 0.00 0.00 -1.66; Ti 1.31 -1.47 -1.71; Si -0.63 0.96 -3.31; Ti 0.46 1.80 -0.83; Si -1.55 0.17 0.14"}, "minima_on_its_two_sides_in_rev-vdW-DF2": {"outer": {"is": "on the face", "depth_Å": -0.96, "eV_against_the_top_on_the_structures_mesh": -1.97}, "inner": {"is": "shallow", "depth_Å": 1.31, "eV_against_the_top_on_the_structures_mesh": -0.01}}}, "from the shallow state to the deep state": {"route": "PET-MAD's route has 7 saddles, of which DFT tried the highest 4. DFT tried the tops of 3 routes.", "inward": {"no_single_barrier_or_rate": "In rev-vdW-DF2 on the structures' mesh, the route passes a minimum 2.75 eV under this state, at a depth of -1.7 Å, from which it has to climb 3.46 eV. That minimum would hold the atom, and the top's height wouldn't give the time that this way takes.", "top_over_this_state_eV": {"rev-vdW-DF2": 0.69, "RPBE": 0.59, "BEEF-vdW": 0.65, "r²SCAN+rVV10": 0.64, "range": "0.10 eV, 16% of their mean size"}}, "outward": {"no_single_barrier_or_rate": "In rev-vdW-DF2 on the structures' mesh, the route passes a minimum 2.74 eV under this state, at a depth of -1.7 Å, from which it has to climb 2.77 eV. That minimum would hold the atom, and the top's height wouldn't give the time that this way takes.", "top_over_this_state_eV": {"rev-vdW-DF2": 0.72, "RPBE": 0.69, "BEEF-vdW": 0.71, "r²SCAN+rVV10": 0.72, "range": "0.03 eV, 4% of their mean size"}}, "top_in_rev-vdW-DF2": {"depth_Å": 1.68, "height_over_the_clean_face's_outermost_atoms_Å": -2.4, "nearest_neighbours_Å": {"Si": [1.78], "Ti": [1.95]}, "bader_charge_e": -0.94, "largest_move_of_a_film_atom_Å": 0.68, "strain_energy_of_the_film_without_its_guests_on_the_structures_mesh_eV": 2.11, "wavenumbers_cm-1": "216 492", "it_and_its_neighbours_Å": "F 0.00 0.00 -2.40; Si 0.57 0.90 -3.83; Ti -0.38 -0.59 -0.58"}, "minima_on_its_two_sides_in_rev-vdW-DF2": {"outer": {"is": "on the face", "depth_Å": -0.83, "eV_against_the_top_on_the_structures_mesh": -2.79}, "inner": {"is": "deep", "depth_Å": 2.49, "eV_against_the_top_on_the_structures_mesh": -0.38}}}}, "doubts": ["Some of these results are doubtful; see the notes after them."], "notes_on_the_results": {"doubts": ["The deep state has one of the film's atoms 1.3 Å off its site, so its energy includes that rearrangement.", "The top before the deep state may be too high, as another route couldn't be settled in DFT. Its proposed saddle didn't converge."]}, "run_times": ["rev-vdW-DF2 single points on a crystal at several volumes in VASP (6 atoms): 784 s on 16 vCPUs (AMD EPYC).", "RPBE single points on a crystal at several volumes in VASP (6 atoms): 281 s on 16 vCPUs (AMD EPYC).", "BEEF-vdW single points on a crystal at several volumes in VASP (6 atoms): 917 s on 16 vCPUs (AMD EPYC).", "r²SCAN+rVV10 single points on a crystal at several volumes in VASP (6 atoms): 1,004 s on 16 vCPUs (AMD EPYC).", "a search with the learned potential PET-MAD, 6 runs (54 to 55 atoms): 18 to 3,907 s each on 16 vCPUs (AMD EPYC, Intel Xeon).", "rev-vdW-DF2 relaxation of a slab in VASP, with the learned potential PET-MAD choosing the steps, 21 runs (54 to 55 atoms): 298 to 1,622 s each on 16 vCPUs (AMD EPYC, Intel Xeon).", "rev-vdW-DF2 single point on a slab in VASP, with Bader's charges by critic2, 6 runs (54 to 55 atoms): 620 to 835 s each on 16 vCPUs (AMD EPYC).", "RPBE, BEEF-vdW and r²SCAN+rVV10 single points on a slab in VASP, 6 runs (54 to 55 atoms): 1,650 to 4,044 s each on 16 vCPUs (AMD EPYC).", "rev-vdW-DF2 test for spin in VASP (54 atoms): 1,102 s on 16 vCPUs (AMD EPYC).", "rev-vdW-DF2 test for spin, force constants of a guest, and single point without it in VASP, 5 runs (55 atoms): 1,277 to 2,637 s each on 16 vCPUs (AMD EPYC).", "rev-vdW-DF2 search for a saddle in VASP, with the learned potential PET-MAD choosing the steps, 7 runs (55 atoms): 438 to 1,522 s each on 16 vCPUs (AMD EPYC, Intel Xeon).", "rev-vdW-DF2 relaxations from a saddle's two sides in VASP, with the learned potential PET-MAD choosing the steps, 2 runs (55 atoms): 1,231 to 2,181 s each on 16 vCPUs (AMD EPYC).", "rev-vdW-DF2 band between two minima in VASP, with the learned potential PET-MAD choosing the steps, 3 runs (55 atoms): 853 to 2,484 s each on 32 vCPUs (AMD EPYC).", "rev-vdW-DF2 relaxation of a molecule, and its single points in four functionals, in VASP, 2 runs (2 atoms): 132 to 278 s each on 16 vCPUs (AMD EPYC, Intel Xeon)."]}